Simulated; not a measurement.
{"formula": "CaPbAc2O6", "space_group": "P2_1/c", "property": "band gap", "method": {"name": "HSE06, without phonons or spin–orbit coupling, but for the values that name the coupling", "program": "dft", "known_error": "In our tests on 150 semiconductors to which it gave 1 to 4 eV, HSE06 missed the measured gap by 0.3 eV on average, and was up to about 1 eV too narrow in ionic ones."}, "notes": ["The change that spin–orbit coupling makes to the gap is from HSE06 made self-consistent with it.", "Coordinates of k are in the reciprocal axes of the conventional cell."], "values": {"band_gap_eV": 3.82, "gap_type": "indirect", "valence_top_at": "zone-boundary point k = (0.5, 0, 0)", "conduction_bottom_at": "Γ", "least_direct_gap_eV": 4.26, "least_direct_gap_at": "Γ", "band_gap_with_spin_orbit_eV": 3.79, "least_direct_gap_with_spin_orbit_eV": 4.18}, "structure": {"cell": {"a": 5.96, "b": 6.177, "c": 10.421, "beta": 124.87}, "sites": [["Ca", "2a", 0, 0, 0], ["Pb", "2d", 0.5, 0, 0.5], ["Ac", "4e", 0.264, 0.0529, 0.7494], ["O", "4e", 0.1467, 0.0458, 0.258], ["O", "4e", 0.2623, 0.6926, 0.0564], ["O", "4e", 0.3722, 0.2076, 0.0617]], "relaxed_in": "r²SCAN", "starting_structure": "a calculated one from the Alexandria database"}, "ground_state": {"method": "r²SCAN", "program": "dft", "energy_above_hull_meV_per_atom": 0, "band_gap_eV": 2.92, "band_gap_with_spin_orbit_eV": 2.9, "magnetic_order": "none"}, "run_times": {"this_property": ["HSE06 single point with band energies (20 atoms, 36 k-points, bands at 9 k-points): 23 s on 32 vCPUs (AMD EPYC).", "HSE06 single point with band energies (20 atoms, 12 k-points, bands at 1 k-point): 10 s on 16 vCPUs (AMD EPYC).", "HSE06+SOC single point with band energies (20 atoms, 12 k-points, bands at 1 k-point): 6.2 min on 32 vCPUs (AMD EPYC).", "Together these used 3.6 vCPU-hours."]}}